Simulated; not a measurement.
{"formula": "Cs2PdSe8", "space_group": "I4_1/acd", "property": "relaxed structure and ground state", "method": {"name": "r²SCAN", "program": "ABINIT 10.8.3", "in_general": "The crystal is relaxed with density functional theory in ABINIT, a plane-wave PAW code, using r²SCAN, a meta-GGA functional, with spin. DFT starts from a learned potential's guess (PET-MAD or PET-OMat) where that lies near the starting structure, and from the starting structure too where the guess goes far. A few collinear magnetic orders are tried wherever a moment survives, and the relaxation keeps the starting symmetry unless such an order lowers it. All this is at 0 K, for perfectly ordered crystals, without zero-point energy, spin–orbit coupling, a Hubbard U or long-range dispersion forces. ABINIT's PAW files are the JTH set, which was made with PBE."}, "values": {"volume_Å3_per_atom": 34.84, "density_g_per_cm3": 4.35, "formation_energy_eV_per_atom": -0.586, "band_gap_eV": 1.43, "least_direct_gap_eV": 1.43, "magnetic_order": "none"}, "structure": {"origin_choice": 2, "cell": {"a": 15.246, "c": 13.188}, "sites": [["Cs", "16f", 0.1158, 0.3658, 0.125], ["Pd", "8a", 0, 0.25, 0.375], ["Se", "32g", 0.0293, 0.0917, 0.8838], ["Se", "32g", 0.092, 0.0045, 0.3403]], "relaxed_in": "r²SCAN", "starting_structure": "a calculated one from the Materials Project", "before_relaxation": {"space_group": "I4_1/acd", "origin_choice": 2, "cell": {"a": 15.221, "c": 13.165}, "sites": [["Cs", "16f", 0.1156, 0.3656, 0.125], ["Pd", "8a", 0, 0.25, 0.375], ["Se", "32g", 0.0289, 0.0917, 0.8841], ["Se", "32g", 0.0928, 0.0047, 0.3404]]}}, "notes_on_the_results": {"notes": ["Relaxed Cs₂PdSe₈: space group I4_1/acd, 44 atoms in the primitive cell, 34.84 Å³ per atom, 4.35 g/cm³", "Neighbours: Cs has 10 Se at 3.69 to 4.26 Å and 2 Pd at 4.14 Å [2 more Se at 4.69 Å]. Pd has 4 Se at 2.46 Å [PdSe₄ square]. Se1 has 1 Se at 2.35 Å, 1 Pd at 2.46 Å (Se–Se–Pd 114°) and 3 Cs (1 at 3.69, 1 at 3.72 and 1 at 3.93 Å). Se2 has 2 Se at 2.35 and 2.39 Å (106° apart) and 2 Cs at 3.84 and 4.26 Å.", "Formation energy: −0.586 eV per atom, from bcc Cs (space group Im-3m), fcc Pd (space group Fm-3m, ferromagnetic in r²SCAN, unlike the real metal; the moments lower it by about 10 meV per atom) and trigonal Se (space group P3_121).", "Magnetism: no moments survive from a start with parallel spins.", "Band gap (r²SCAN): 1.43 eV, direct, at the zone-boundary point k = (1, 0, 0). Here k is in the reciprocal axes of the conventional cell."]}, "run_times": {"this_calculation": ["The learned potential PET-MAD, first guess at the structure, which DFT may not use (44 atoms): 11 s on 4 vCPUs (Intel Xeon).", "ABINIT, r²SCAN single point, 2 runs (44 atoms): 22 min (3×3×3 k-mesh) and 26 min (4 k-points, spin-polarised, light settings) on 16 vCPUs.", "The learned potential PET-OMat, finite-difference Hessian to precondition DFT's relaxation (44 atoms): 11 s on 4 vCPUs (AMD EPYC).", "ABINIT, r²SCAN relaxation (44 atoms, 4 k-points, 3 steps): 45 min on 16 vCPUs (Intel Xeon).", "ABINIT, r²SCAN single point with band energies (44 atoms, 2×2×2 k-mesh, bands at 13 k-points): 24 min on 16 vCPUs (AMD EPYC).", "Together these used 32 vCPU-hours."]}}